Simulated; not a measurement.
{"material": "amorphous SiO₂/largely crystalline HfO₂ with an oxide layer of 75% Ta and 25% Dy", "family": "dipole layers between amorphous silica and largely crystalline hafnia", "design": {"dopant": "Dy", "codopant": "Ta", "share": 75}, "added_cations_1e14_per_cm2": {"Dy": 1.81, "Ta": 5.44}, "method": "Learned potentials made this structure. NEP89 quenched the two films, and PET-MAD relaxed them, and then, with every mass set to 25 u, melted the middle of the stack at 5000 K, held it at 3200 K for 4.5 ps, cooled it to 1400 K in 9 ps and then to 100 K, and relaxed it. r²SCAN in our DFT code at 500 eV (PAW, Γ point, dipole correction) then relaxed it for up to 12 steps, towards 0.12 eV/Å. Atoms tagged 0 stayed where the potentials put them, and those tagged 2 moved as one body. The undoped stacks' and crystalline oxides' values were calculated beforehand in our DFT code, with the same PAW files. A threshold shift is the vacuum step of a blank, which is the same stack with a layer of HfO₂, less this stack's. The learned potential is poor for open 4f shells, so it melted Y in place of Dy, and only the DFT relaxation tells the two apart. There Dy is trivalent, with its 4f electrons held in the core, so their levels are left out of the gap.", "check_against_measurements": "This method missed its check: for six elements, differences between mean shifts were 0.32 V off, where 0.25 was allowed and predicting no change gives 0.44. That supports a large change's direction, and not its size. The other quantities are unchecked. Measured with Dy alone, in other stacks: about −0.25 V from a 1 nm cap, of which an unknown share reached the interface (Van Elshocht et al., Journal of Vacuum Science and Technology B 27, 209, 2009).", "limits": "There is no silicon channel, gate metal or fixed charge, and the layer was put at the interface by hand. The potentials have no explicit long-range electrostatics. PET-MAD's energies favour large dipoles more than r²SCAN's do, so it probably exaggerates differences between layers. The slab's free faces can set its gap. The melt's height is fixed by an assumed volume for each oxide, which the added thickness mostly repeats.", "note": "This is one small glass. Its step scatters from glass to glass by 0.6 to 1.2 V, depending on the layer, so only the mean of many is a prediction. A state's shares are as our DFT code divides it among the atoms, and another division would give other shares.", "caution": "Some of these results are doubtful; see the notes after them.", "zero_of_the_shifts": "The blank only adds HfO₂ to HfO₂, which should shift nothing, yet its vacuum step lies 0.26 ± 0.05 V from that of the stack with no layer, for an unknown cause. So the zero of these shifts is unsure by about that much, and those from the blank were mostly more negative than the measured ones. This layer's mean shift is negative from the blank and positive from the stack with no layer, so the calculation doesn't show which way it moves a threshold.", "threshold_shift_of_all_cells_V": {"mean": -0.129, "standard_error": 0.079, "cells": 127, "mean_from_the_stack_with_no_layer": 0.136}, "r2SCAN": {"vacuum_step_hafnia_less_silica_eV": -1.221, "slab_gap_eV": 3.708, "highest_filled_state_shares": {"O": 0.96, "Si": 0.0, "Hf": 0.04, "Ta": 0.0, "Dy": 0.0}, "lowest_empty_state_shares": {"O": 0.37, "Si": 0.0, "Hf": 0.1, "Ta": 0.53, "Dy": 0.0}, "threshold_shift_V": -0.118, "largest_force_left_eV_per_angstrom": 0.053, "dopants": {"Dy": {"effective_coordination_number": 6.29, "oxygen_bond_angstrom": 2.29, "share_of_its_oxygens_on_Si": 0.29, "share_of_its_oxygens_on_Hf": 0.71}, "Ta": {"effective_coordination_number": 5.42, "oxygen_bond_angstrom": 1.955, "share_of_its_oxygens_on_Si": 0.37, "share_of_its_oxygens_on_Hf": 0.44}}, "Si_O_Si_bridges": 41, "oxygens_on_one_Si": 14, "O_O_bonds": 0}, "structure_from_the_learned_potentials": {"cell_angstrom": [10.5, 10.5, 30.0], "elements": "O Si O O O O Si O O O Si O O O Si O O Si O Si O Si O O O Si O Si Si O Si Si O O O O Si O O O O O Si O O O O O Si Si Si Si O O O O O O O O Si O O Si Si Si O O Si O Si O Hf O O O Hf Hf Hf O O O Hf Hf O O O Hf Hf O O Hf O O O O Hf O O Hf Hf Hf O O O O O O Hf O Hf O O O O O Hf O Hf Hf O Hf O Hf O O O O O O Hf O Hf O O O O O Hf Hf O O O O O O O Ta O Dy O O Ta O O O Ta O O O Ta O O O Dy O Ta O O Ta", "tags": "10101111011001011011101010001011110111000010000100101010010000010110110022222221112212211212111112211222112221112121212121212121221122121211121111111111111111111111111111", "positions_angstrom": [[6.595, 2.958, 13.348], [9.276, 6.598, 8.884], [1.236, 10.286, 10.328], [2.996, 5.014, 5.167], [7.349, 1.678, 11.296], [8.311, 4.171, 17.146], [9.994, 1.382, 13.642], [5.719, 3.645, 17.724], [1.563, 6.036, 6.898], [8.731, 6.42, 10.381], [10.378, 0.445, 10.927], [9.256, 2.443, 7.451], [2.486, 1.594, 8.891], [4.069, 6.485, 16.09], [8.118, 1.306, 7.34], [8.996, 10.403, 10.258], [3.466, 5.72, 11.741], [5.619, 5.34, 8.438], [3.728, 0.246, 11.179], [2.726, 0.295, 9.891], [9.129, 2.597, 13.036], [3.418, 9.474, 7.421], [1.906, 4.49, 13.471], [8.483, 7.932, 8.366], [4.604, 8.044, 11.022], [4.455, 5.193, 5.87], [5.246, 6.572, 5.507], [1.819, 4.564, 6.234], [4.938, 9.616, 11.356], [4.248, 5.209, 7.528], [4.709, 10.071, 14.468], [0.758, 3.418, 10.336], [2.085, 0.892, 18.745], [8.915, 9.256, 16.89], [0.328, 7.123, 8.83], [4.07, 3.296, 12.868], [6.761, 4.547, 16.909], [2.25, 3.482, 10.971], [0.644, 3.569, 8.738], [4.739, 2.2, 7.584], [10.146, 8.079, 6.456], [4.772, 8.794, 6.845], [9.115, 5.333, 11.497], [6.522, 4.073, 7.919], [7.016, 1.912, 6.306], [3.622, 9.763, 9.024], [6.17, 6.789, 7.966], [6.284, 9.988, 10.503], [5.922, 2.996, 6.828], [5.887, 7.631, 6.592], [7.478, 0.535, 10.183], [8.675, 8.676, 6.94], [3.149, 10.094, 14.865], [8.685, 10.321, 6.989], [0.009, 2.036, 10.684], [0.257, 4.085, 6.131], [2.465, 3.141, 6.756], [7.912, 4.262, 11.485], [2.119, 8.528, 7.274], [7.323, 1.287, 8.755], [10.026, 3.853, 7.585], [3.101, 0.407, 6.688], [5.366, 3.873, 5.568], [4.878, 6.445, 11.318], [0.922, 7.451, 7.337], [7.752, 2.87, 12.261], [5.169, 1.16, 14.828], [9.201, 5.213, 7.985], [2.914, 4.287, 12.216], [5.373, 5.544, 10.022], [3.167, 1.871, 7.436], [7.318, 8.254, 6.102], [9.678, 2.461, 23.304], [8.323, 9.465, 24.764], [3.072, 5.961, 24.774], [8.323, 5.96, 24.765], [9.691, 5.96, 23.297], [7.022, 4.208, 24.403], [9.691, 9.462, 23.295], [1.514, 6.181, 20.842], [10.216, 2.393, 17.257], [9.553, 0.611, 19.001], [1.776, 7.71, 24.404], [7.028, 7.711, 24.395], [7.262, 2.394, 20.218], [8.264, 0.725, 22.814], [5.873, 2.463, 24.832], [4.413, 8.162, 17.158], [3.047, 7.621, 20.54], [3.015, 4.203, 22.823], [9.211, 0.856, 14.952], [1.768, 0.713, 24.411], [6.24, 4.398, 15.332], [9.605, 9.472, 21.22], [9.444, 5.874, 21.226], [6.86, 10.167, 20.051], [3.276, 1.006, 20.461], [0.621, 2.461, 24.833], [5.544, 4.208, 23.019], [0.401, 2.064, 19.249], [8.511, 4.157, 20.677], [4.439, 5.961, 23.301], [0.295, 4.208, 23.021], [5.883, 5.966, 24.824], [6.254, 8.687, 17.964], [9.647, 2.346, 21.1], [3.027, 7.713, 22.819], [5.542, 0.715, 23.019], [4.426, 2.462, 23.31], [3.758, 7.003, 18.706], [5.546, 3.436, 19.727], [4.072, 5.907, 21.218], [5.884, 9.459, 24.825], [4.329, 10.289, 17.372], [5.554, 7.712, 23.007], [7.962, 7.218, 15.136], [7.021, 0.714, 24.402], [4.278, 2.701, 21.243], [4.438, 9.463, 23.303], [8.382, 0.617, 20.713], [3.064, 2.464, 24.792], [10.256, 7.641, 20.616], [8.265, 4.202, 22.815], [2.57, 4.489, 20.878], [0.631, 5.964, 24.828], [4.799, 1.464, 19.235], [3.072, 9.464, 24.775], [1.79, 2.558, 20.658], [0.295, 0.715, 23.02], [3.014, 0.725, 22.824], [3.12, 5.306, 17.462], [1.34, 8.391, 19.651], [1.77, 4.208, 24.41], [8.315, 2.463, 24.783], [9.342, 6.019, 12.939], [0.305, 7.712, 23.01], [1.638, 3.888, 17.002], [8.278, 7.713, 22.81], [6.083, 0.222, 18.352], [7.886, 7.634, 17.445], [3.778, 9.539, 20.918], [0.631, 9.458, 24.826], [7.456, 1.067, 17.212], [3.557, 4.261, 19.122], [2.517, 1.855, 15.934], [3.632, 3.967, 15.405], [10.151, 4.08, 19.219], [1.72, 3.421, 15.066], [1.241, 6.024, 17.797], [0.498, 8.154, 17.397], [10.488, 4.585, 15.29], [6.844, 4.916, 20.05], [10.27, 4.595, 17.349], [0.639, 10.381, 16.731], [6.53, 6.149, 17.142], [10.245, 0.225, 12.536], [9.648, 6.397, 14.775], [2.505, 8.677, 16.981], [5.204, 9.766, 12.957], [0.377, 7.644, 15.005], [2.524, 0.171, 16.671], [9.503, 6.34, 16.85], [9.158, 7.603, 18.993], [5.364, 8.801, 15.295], [5.878, 6.656, 14.652], [10.493, 4.642, 11.047], [5.086, 3.003, 14.434], [5.845, 6.334, 12.591], [0.891, 2.045, 14.068], [9.264, 0.672, 16.834]]}, "structure_after_r2SCAN": {"cell_angstrom": [10.5, 10.5, 30.0], "elements": "O Si O O O O Si O O O Si O O O Si O O Si O Si O Si O O O Si O Si Si O Si Si O O O O Si O O O O O Si O O O O O Si Si Si Si O O O O O O O O Si O O Si Si Si O O Si O Si O Hf O O O Hf Hf Hf O O O Hf Hf O O O Hf Hf O O Hf O O O O Hf O O Hf Hf Hf O O O O O O Hf O Hf O O O O O Hf O Hf Hf O Hf O Hf O O O O O O Hf O Hf O O O O O Hf Hf O O O O O O O Ta O Dy O O Ta O O O Ta O O O Ta O O O Dy O Ta O O Ta", "tags": "10101111011001011011101010001011110111000010000100101010010000010110110022222221112212211212111112211222112221112121212121212121221122121211121111111111111111111111111111", "positions_angstrom": [[6.563, 2.971, 13.287], [9.276, 6.598, 8.884], [1.244, 10.32, 10.364], [2.996, 5.014, 5.167], [7.434, 1.677, 11.298], [8.39, 4.118, 17.064], [10.008, 1.404, 13.684], [5.845, 3.57, 17.767], [1.563, 6.036, 6.898], [8.746, 6.434, 10.387], [10.366, 0.462, 10.94], [9.256, 2.443, 7.451], [2.486, 1.594, 8.891], [4.135, 6.468, 16.145], [8.118, 1.306, 7.34], [9.011, 10.383, 10.242], [3.448, 5.672, 11.686], [5.619, 5.34, 8.438], [3.748, 0.234, 11.179], [2.735, 0.299, 9.901], [9.112, 2.62, 13.125], [3.418, 9.474, 7.421], [1.922, 4.504, 13.49], [8.483, 7.932, 8.366], [4.616, 8.023, 11.026], [4.455, 5.193, 5.87], [5.246, 6.572, 5.507], [1.819, 4.564, 6.234], [4.948, 9.595, 11.369], [4.248, 5.209, 7.528], [4.731, 10.05, 14.492], [0.743, 3.417, 10.342], [2.154, 0.91, 18.79], [8.945, 9.246, 16.954], [0.328, 7.123, 8.83], [4.044, 3.256, 12.888], [6.833, 4.491, 16.905], [2.227, 3.426, 11.0], [0.644, 3.569, 8.738], [4.739, 2.2, 7.584], [10.146, 8.079, 6.456], [4.772, 8.794, 6.845], [9.144, 5.358, 11.513], [6.522, 4.073, 7.919], [7.016, 1.912, 6.306], [3.622, 9.763, 9.024], [6.17, 6.789, 7.966], [6.3, 9.995, 10.531], [5.922, 2.996, 6.828], [5.887, 7.631, 6.592], [7.499, 0.531, 10.187], [8.675, 8.676, 6.94], [3.182, 10.092, 14.921], [8.685, 10.321, 6.989], [-0.05, 2.056, 10.682], [0.257, 4.085, 6.131], [2.465, 3.141, 6.756], [7.955, 4.272, 11.496], [2.119, 8.528, 7.274], [7.323, 1.287, 8.755], [10.026, 3.853, 7.585], [3.101, 0.407, 6.688], [5.366, 3.873, 5.568], [4.867, 6.418, 11.329], [0.922, 7.451, 7.337], [7.78, 2.881, 12.27], [5.225, 1.13, 14.833], [9.201, 5.213, 7.985], [2.906, 4.257, 12.226], [5.39, 5.54, 10.024], [3.167, 1.871, 7.436], [7.318, 8.254, 6.102], [9.736, 2.504, 23.37], [8.381, 9.508, 24.831], [3.13, 6.004, 24.84], [8.381, 6.003, 24.832], [9.749, 6.002, 23.363], [7.08, 4.251, 24.47], [9.749, 9.505, 23.362], [1.59, 6.192, 20.901], [10.291, 2.378, 17.299], [9.606, 0.642, 19.055], [1.834, 7.753, 24.47], [7.086, 7.754, 24.462], [7.316, 2.434, 20.38], [8.322, 0.768, 22.88], [5.931, 2.506, 24.898], [4.434, 8.164, 17.194], [3.104, 7.645, 20.592], [3.073, 4.246, 22.889], [9.276, 0.844, 15.013], [1.826, 0.756, 24.478], [6.267, 4.353, 15.343], [9.669, 9.509, 21.286], [9.508, 5.903, 21.293], [6.948, 10.185, 20.092], [3.348, 1.048, 20.507], [0.679, 2.504, 24.9], [5.602, 4.251, 23.086], [0.458, 2.089, 19.295], [8.58, 4.192, 20.743], [4.497, 6.004, 23.368], [0.353, 4.251, 23.087], [5.941, 6.009, 24.89], [6.283, 8.66, 18.002], [9.732, 2.376, 21.154], [3.085, 7.756, 22.886], [5.6, 0.758, 23.086], [4.484, 2.505, 23.377], [3.781, 7.02, 18.746], [5.634, 3.45, 19.77], [4.148, 5.945, 21.268], [5.942, 9.502, 24.892], [4.367, 10.296, 17.428], [5.612, 7.755, 23.074], [7.99, 7.211, 15.182], [7.079, 0.757, 24.469], [4.337, 2.762, 21.292], [4.496, 9.506, 23.37], [8.447, 0.65, 20.778], [3.122, 2.507, 24.858], [10.299, 7.672, 20.673], [8.323, 4.245, 22.881], [2.666, 4.514, 20.938], [0.689, 6.007, 24.894], [4.89, 1.461, 19.312], [3.13, 9.507, 24.842], [1.862, 2.602, 20.681], [0.353, 0.758, 23.087], [3.072, 0.768, 22.891], [3.157, 5.307, 17.511], [1.384, 8.392, 19.693], [1.828, 4.251, 24.476], [8.373, 2.506, 24.849], [9.369, 6.036, 12.959], [0.363, 7.754, 23.077], [1.693, 3.883, 17.035], [8.336, 7.756, 22.876], [6.135, 0.191, 18.401], [7.924, 7.612, 17.502], [3.815, 9.575, 20.961], [0.689, 9.501, 24.893], [7.495, 1.06, 17.267], [3.648, 4.292, 19.157], [2.554, 1.846, 15.955], [3.669, 3.958, 15.407], [10.161, 4.096, 19.238], [1.764, 3.42, 15.091], [1.282, 6.021, 17.833], [0.52, 8.144, 17.453], [10.554, 4.602, 15.317], [6.944, 4.938, 20.031], [10.317, 4.59, 17.369], [0.674, 10.372, 16.822], [6.613, 6.089, 17.162], [10.215, 0.262, 12.55], [9.683, 6.409, 14.806], [2.536, 8.678, 17.01], [5.19, 9.724, 12.973], [0.398, 7.662, 15.057], [2.559, 0.173, 16.738], [9.539, 6.332, 16.887], [9.215, 7.604, 19.043], [5.39, 8.784, 15.322], [5.914, 6.638, 14.7], [10.518, 4.668, 11.048], [5.108, 2.975, 14.432], [5.789, 6.288, 12.633], [0.922, 2.062, 14.069], [9.304, 0.663, 16.898]]}, "notes_on_the_results": {"known_limit": "Where our DFT code holds a lanthanide's 4f shell in the core, it uses pslibrary's PAW files with an added f projector. That projector was set by agreement with VASP, so a repeat in VASP isn't wholly independent. "}, "run_times": ["melt and quench of 2 cells with the learned potential PET-MAD, 64 runs (170 atoms): 2,599 to 6,915 s each on 4 vCPUs (AMD EPYC, Intel Xeon).", "r²SCAN relaxation in our DFT code, 128 runs (170 atoms): 125 to 1,267 s each on 16 vCPUs (AMD EPYC, Intel Xeon).", "HSE06 single point in our DFT code, 4 runs (170 atoms): 543 to 1,200 s each on 16 vCPUs (AMD EPYC, Intel Xeon)."]}